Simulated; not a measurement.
{"formula": "La2Mn2Se5", "space_group": "Ima2", "property": "magnetic ordering temperature, exchange couplings and magnons", "method": {"name": "r²SCAN linear response, with a classical Monte Carlo", "program": "The DFT code and UppASD 6.0.2", "known_error": "On insulators it came within a fifth of the measured ordering temperature for 10 of 16 in our first test, but within a quarter for only 3 of 11 in a second, where it gave 0.5 to 5 times the measured one."}, "notes": ["The spins are turned slightly, with all the electrons free to relax, and the energy is mapped on E = −Σ J e·e over pairs of unit vectors, so a positive J favours parallel spins.", "The magnons are from linear spin-wave theory without anisotropy.", "The response is on a k-mesh of 36 points, with 372 empty bands and a smearing of 0.05 eV.", "The Curie–Weiss temperature is much rougher than an ordering temperature, and can have the wrong sign where couplings compete.", "A coupling's neighbours are the number of such pairs that an atom of its first site has, on average.", "With the same couplings, quantum spins S would have mean-field and Curie–Weiss temperatures (S + 1)/S times as large as these classical ones.", "For Cr, Mn, Fe and Ni, r²SCAN's couplings are about 1.1 to 1.7 times too strong (judging by Alaei et al., arXiv:2504.15764). Classical spins order too low, which partly hides that in the temperature.", "An element's sites are numbered as they come in the structure.", "The remaining notes are on the crystal's structure and ground state.", "Without a U, the gap in r²SCAN+rVV10 of a compound with moments on an open d shell can be several times too narrow.", "r²SCAN+rVV10 can choose the wrong magnetic order, or give one to a crystal that really has none."], "structure": {"cell": {"a": 18.657, "b": 7.416, "c": 6.878}, "sites": [["La", "8c", 0.1029, 0.0456, 0], ["Mn", "4a", 0, 0, 0.4734], ["Mn", "4b", 0.25, 0.5871, 0.0491], ["Se", "4b", 0.25, 0.5935, 0.4186], ["Se", "8c", 0.0221, 0.7349, 0.2387], ["Se", "8c", 0.1438, 0.0811, 0.4278]], "relaxed_in": "r²SCAN+rVV10", "starting_structure": "a calculated one from the Alexandria database"}, "values": {"neel_temperature_K": 195, "mean_field_temperature_K": 297, "curie_weiss_temperature_K": -306, "model_keeps_the_order": true, "magnon_bandwidth_meV": 38, "fastest_magnon_speed_km_per_s": 12, "mean_spins_with_what_they_induce_μB": {"Mn1": 4.77, "Mn2": 4.91}, "chief_couplings": [{"pair": "Mn2–Mn2", "distance_Å": 4.2, "neighbours": 2, "spins": "opposed", "J_meV": -13.6}, {"pair": "Mn1–Mn2", "distance_Å": 4.74, "neighbours": 2, "spins": "opposed", "J_meV": -13.8}, {"pair": "Mn1–Mn2", "distance_Å": 6.84, "neighbours": 2, "spins": "parallel", "J_meV": -0.4}, {"pair": "Mn1–Mn2", "distance_Å": 7.51, "neighbours": 2, "spins": "parallel", "J_meV": -0.9}, {"pair": "Mn1–Mn1", "distance_Å": 5.06, "neighbours": 4, "spins": "opposed", "J_meV": -16.2}]}, "ground_state": {"method": "r²SCAN+rVV10", "program": "dft", "energy_above_hull_meV_per_atom": 102, "magnetic_order": "antiferromagnetic"}, "notes_on_the_results": {"notes": ["In this calculation it is an insulator.", "All of one atom's couplings add up to: Mn1 +89.4, Mn2 +52.2 meV. In such a sum each counts as positive where it favours this order. The model fades them out between 7 and 14 Å, and each sum is of the faded ones, though the chief couplings are given whole. In the model, parallel spins lie 75 meV per spin above this order, with the structure held.", "In the model this order is stable against every small turn, so no spiral, canting or other order lies lower."]}, "run_times": {"this_property": ["r²SCAN single point (36 atoms, 18 k-points, spin-polarised, light settings): 19 s on 16 vCPUs (Intel Xeon).", "r²SCAN single point with exchange couplings (36 atoms, 36 k-points, spin-polarised): 29 min on 32 vCPUs (AMD EPYC).", "UppASD, classical Heisenberg Monte Carlo temperature scan with the model's ground state and spin waves (8 spins and 352 couplings per cell, supercells of some thousands of spins): 41 s on 16 vCPUs (AMD EPYC).", "Together these used 16 vCPU-hours."]}}